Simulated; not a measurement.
{"step": "CH2OH* → CHOH* + H*", "face": "Al₃Sc(111)", "about": "Part of a network of reactions for the thermal atomic layer deposition of Al3Sc on itself. The slab was cut from the crystal at rev-vdW-DF2's lattice (a = 4.094 Å), and is 7.3 Å thick, with its lowest 50% of atoms held and Al and Sc outermost. In rev-vdW-DF2 it had the lowest surface energy of 9 endings of 5 low-index faces that aren't polar, each in its smallest cell, at chemical potentials midway between those of the film's equilibria with its two neighbouring solids. In rev-vdW-DF2's tests of this slab with Cl, CO and an adatom, a finer k-mesh than the energies' moved an energy of adsorption by up to 0.03 eV (2.3%), a wider cell (where the site was the same) by 0.04 eV (2.8%), and more held layers by 0.11 eV (7.6%), where the percentages are of those energies' mean size.", "method": "Plane-wave PAW DFT in our DFT code. rev-vdW-DF2 made the structures and vibrations, from starts that learned potentials proposed, and r²SCAN+rVV10, optB88-vdW and RPBE are single points on those structures. optB88-vdW is close kin to rev-vdW-DF2, so their agreement shows little, and RPBE has no dispersion, so it binds large fragments too weakly. A star marks what is adsorbed. Each fragment is alone in its cell on a clean face, where a film that grows is crowded and rough. Energies are electronic, with no zero-point energy unless they say so. The slab is Al48Sc16, with its lowest 32 atoms held, in a cell of 1.16 nm² by 22.5 Å, with a dipole correction. Its k-mesh is 2×2 shifted for structures and 3×3 shifted for energies, which are extrapolated from a Gaussian smearing of 0.2 eV. Each energy had a search for lower electronic states. rev-vdW-DF2's also tested for a magnet, and the other methods have spin only where it found one. Wavenumbers are with the slab held still, so by the reduced mass the stretch of a bond to one of its atoms is too low, by up to about half where that atom is much the lighter. Reactants and products are each at their lowest found, and apart, from runs that aren't among those timed here. Atoms count as bonded within 1.22 times the sum of their covalent radii plus 0.1 Å, and hollows of different stacking aren't told apart.", "search": "The learned potential PET-MAD began 18 scans and 40 guesses with the bonds half made, and refined the lowest, which it also tried at 24 other places. Another learned potential climbed from 32 copies of the lowest tops. DFT tried 4 of the lowest paths, and a lower one may exist. Moves between sites and conformers are taken to be faster than the step. One calculator jumped between all these structures, which is the likely cause of any warning on its trajectory's energy.", "known_errors": ["Against 15 barriers of small molecules on Ru, Rh, Ir and NiAl, derived from measurements (three are those of functionals that match molecular beams, one of them RPBE), the mean absolute error was 0.41 eV (46% of the mean size) in rev-vdW-DF2, 0.50 (55%) in r²SCAN+rVV10, 0.35 (39%) in optB88-vdW and 0.16 (18%) in RPBE. On average rev-vdW-DF2 put the 7 from the gas 0.56 eV (77%) too low, the 5 splittings on the surface 0.29 eV (31%) too low and the 3 recombinations 0.28 eV (22%) too high. In rev-vdW-DF2, 29 differences between them of over 0.2 eV (0.87 on average) were 58% off, and 86% had the right sign. So rev-vdW-DF2 missed our pass mark (0.2 eV and 25%, with differences under 50% off and 85% right in sign). RPBE met it. Trends between faces are barely tested. No measured case had a halogen, a precursor or a large ligand, or was on Mo or a silicide.", "A random 162 steps were searched again on PET-MAD alone, about three times as hard and from another seed. In rev-vdW-DF2 its top was over 0.1 eV lower (about 14% of a typical barrier) in 24, and that much higher in 11. Only 10 of the lower ones were converged saddles that lead to the products, and those were at most 0.5 eV lower.", "As a test of the program alone, VASP made r²SCAN+rVV10 single points on the same structures for 1099 steps of smaller fragments without spin. Its barriers differed from our DFT code's by a mean 0.004 eV (0.6% of their mean size), and by at most 0.03."], "outcome": "The top is a saddle that was converged on DFT's forces, with a negative curvature along its mode. DFT relaxations from its two sides gave the structures before and after it. Those could stop at 0.05 eV/Å, so either may be a shelf and no true minimum.", "top_above_the_reactants_eV": {"rev-vdW-DF2": 1.19, "r²SCAN+rVV10": 1.26, "optB88-vdW": 1.24, "RPBE": 1.28, "range": "0.09 eV, 7% of their mean size (0.07 eV without RPBE)"}, "reaction_energy_eV": {"rev-vdW-DF2": -0.12, "r²SCAN+rVV10": -0.17, "optB88-vdW": -0.13, "RPBE": 0.02, "range": "0.19 eV, 173% of their mean size (0.05 eV without RPBE)", "signs": "too near zero to tell"}, "rates": {"about": "By transition-state theory, at kT/h over the highest in free energy of the top and the two sides, with no tunnelling, diffusion or count of equivalent paths. Where two fragments meet, a constant is per site, and is to be multiplied by both coverages. The adsorbate's atoms vibrate harmonically on a rigid slab, with imaginary modes and those under 50 cm⁻¹ raised to that, which understates the entropy of what is loosely bound.", "°C": [200, 300, 400], "forward": {"rev-vdW-DF2_zero_point_change_to_the_top_eV": -0.17, "rev-vdW-DF2_prefactor_over_the_top_at_300_°C_per_s": "4.3e+12", "log10_rate_constant_per_s": {"rev-vdW-DF2": [1.8, 3.7, 5.1], "r²SCAN+rVV10": [1.0, 3.1, 4.6], "optB88-vdW": [1.3, 3.3, 4.7], "RPBE": [0.8, 2.9, 4.4], "range": [1.0, 0.8, 0.7], "range_without_RPBE": [0.8, 0.6, 0.5]}}, "backward": {"rev-vdW-DF2_zero_point_change_to_the_top_eV": -0.02, "rev-vdW-DF2_prefactor_over_the_top_at_300_°C_per_s": "1.9e+13", "log10_rate_constant_per_s": {"rev-vdW-DF2": [-0.5, 2.0, 3.7], "r²SCAN+rVV10": [-1.7, 0.9, 2.8], "optB88-vdW": [-1.1, 1.5, 3.3], "RPBE": [0.0, 2.4, 4.0], "range": [1.7, 1.5, 1.2], "range_without_RPBE": [1.2, 1.1, 0.9]}}}, "in_rev-vdW-DF2": {"apart": {"CH2OH*": "C to 1 Al and 1 Sc; O to 1 Sc", "CHOH*": "C to 2 Al and 1 Sc; O to 1 Sc", "H*": "H to 2 Al and 1 Sc"}, "along_the_path": {"before": {"eV_against_the_top_on_the_structures_mesh": -1.2, "parting_C1–H3_Å": 1.1, "bonded": "C to 1 Al and 1 Sc; O to 1 Sc"}, "top": {"eV_against_the_top_on_the_structures_mesh": 0.0, "parting_C1–H3_Å": 1.66, "bonded": "C to 1 Al and 1 Sc; H to 1 Al and 1 Sc; O to 1 Sc"}, "after": {"eV_against_the_top_on_the_structures_mesh": -1.22, "parting_C1–H3_Å": 3.35, "bonded": "C to 2 Al and 1 Sc; H to 2 Al and 1 Sc; O to 1 Sc"}}, "at_the_top": {"bonds_to_the_slab_Å": {"C1–Al(s)": [2.07], "C1–Sc(s)": [2.31], "H3–Al(s)": [1.87], "H3–Sc(s)": [1.98], "O4–Sc(s)": [2.36]}, "own_bonds_Å": {"C1–H2": 1.1, "C1–O4": 1.43, "O4–H5": 0.99}, "bader_charge_e": -1.42, "bader_charges_e": {"C1": -0.4, "H2": 0.06, "H3": -0.53, "O4": -1.07, "H5": 0.53}, "work_function_eV": {"clean": 4.43, "with_it": 4.32}, "d_band_centre_of_the_bonded_atoms_when_clean_eV": 1.95, "largest_move_of_a_slab_atom_Å": 0.27, "wavenumbers_cm-1": "1082i 109 156 229 316 427 452 750 925 1105 1144 1231 1287 2982 3308", "structure_Å": "C1 0.00 0.00 1.50; H2 -0.47 -0.71 2.20; H3 -1.49 0.52 1.00; O4 0.29 1.23 2.18; H5 1.25 1.44 2.05; Sc(s) -0.27 1.67 -0.07; Al(s) 1.26 -0.81 0.07; Al(s) -1.85 -0.86 -0.22"}}, "run_times": ["a search for a fragment's poses with the learned potential PET-MAD (69 atoms): 170 s on 16 vCPUs (AMD EPYC).", "a search for a step's saddles with the learned potential PET-MAD (69 atoms): 765 s on 16 vCPUs (AMD EPYC).", "rev-vdW-DF2 search for a saddle and its ends in our DFT code, with the learned potential PET-MAD choosing the steps, 2 runs (69 atoms): 303 to 1,770 s each on 16 vCPUs (AMD EPYC, Intel Xeon).", "rev-vdW-DF2 relaxation of a slab in our DFT code (64 atoms): 17 s on 16 vCPUs (AMD EPYC).", "rev-vdW-DF2 single point on a slab in our DFT code, with a search for lower electronic states, 3 runs (64 to 69 atoms): 12 to 119 s each on 16 vCPUs (AMD EPYC).", "r²SCAN+rVV10 single point on a slab in our DFT code, with a search for lower electronic states, 2 runs (64 to 69 atoms): 69 to 83 s each on 16 vCPUs (AMD EPYC).", "optB88-vdW single point on a slab in our DFT code, with a search for lower electronic states, 2 runs (64 to 69 atoms): 28 to 29 s each on 16 vCPUs (AMD EPYC).", "RPBE single point on a slab in our DFT code, with a search for lower electronic states, 2 runs (64 to 69 atoms): 25 to 79 s each on 16 vCPUs (AMD EPYC, Intel Xeon).", "searches for saddles and their ends with a learned potential, and not DFT (69 atoms): 21 s on one shared H100.", "rev-vdW-DF2 force constants of an adsorbate by finite differences in our DFT code (69 atoms): 214 s on 16 vCPUs (AMD EPYC)."]}